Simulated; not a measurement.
{"formula": "K3TmSb2O6", "space_group": "P-3m1", "property": "relaxed structure and formation energy", "method": {"name": "r²SCAN", "program": "our DFT code", "known_error": "On compounds of trivalent lanthanides with 4f in the core in our tests, it missed measured volumes by 1.5% and five formation enthalpies by 0.1 eV per atom on average. Its competing phases and elements may have used any of our builds. Put on one zero, their energies agreed within 0.13 meV per atom in nine of ten, but about one magnetic run in fifty ended in another state."}, "notes": ["A learned potential took the relaxation's first steps, and DFT finished it. No distortion of lower symmetry was looked for, except any that an order of spins or orbitals brings, so the crystal may be unstable against one.", "The values with spin–orbit coupling rest on a further run, with no atom moved. All the others leave it out.", "The hull is built from a list of measured and predicted phases of these elements, in the same method. Most of those were relaxed by a learned potential and then loosely by DFT, which in a few left the potential's cell as it was.", "A label such as K1 counts that element's sites, in the structure's order.", "Our list of phases has no other structure of this formula, so none was compared.", "Tm is calculated as trivalent, with its 4f electrons held in the core, so their moment and levels are left out. Its PAW file is pslibrary's, regenerated with an added f projector that was set by agreement with VASP.", "Holding 4f in the core leaves false steps in formation energy from one lanthanide to the next. In our tests against measurement, and relative to La₂O₃, the sesquioxides in plain r²SCAN are bound too weakly by 0.4 eV for each Pr, 0.25 for Nd and 0.1 for Sm, and too strongly by up to 0.1 for Tb to Er and 0.2 for Tm. Gd's and Lu's, with 4f in the valence, are 0.15 and 0.2 too weak on that scale. The steps are smaller in alloys. The energy above the hull mostly cancels these steps. A frozen 4f shell overstates the lanthanides' contraction. In our r²SCAN tests against measured cells, insulators' volumes were typically 2% too large with Pr or Nd and 1 to 2% too small with Dy to Tm, against 0.5% too large with Y, La or Lu. Tm's empty 4f level may really lie below the conduction band, and narrow the gap.", "The gap in r²SCAN is usually too narrow, unless a real 4f level lies inside it.", "Its values with spin–orbit coupling are our DFT code's without it, plus the changes that VASP finds in r²SCAN, since our DFT code can't add it with our PAW files that hold 4f electrons in the core."], "structure": {"cell": {"a": 5.997, "c": 7.068}, "sites": [["K", "1a", 0, 0, 0], ["K", "2d", "1/3", "2/3", 0.3536], ["Tm", "1b", 0, 0, 0.5], ["Sb", "2d", "1/3", "2/3", 0.8206], ["O", "6i", 0.1712, 0.8288, 0.687]], "relaxed_in": "r²SCAN", "before_relaxation": {"source": "a calculated one from the Alexandria database", "space_group": "P-3m1", "cell": {"a": 6.086, "c": 7.178}, "sites": [["K", "1a", 0, 0, 0], ["K", "2d", "1/3", "2/3", 0.3516], ["Tm", "1b", 0, 0, 0.5], ["Sb", "2d", "1/3", "2/3", 0.8171], ["O", "6i", 0.1704, 0.8296, 0.6862]]}}, "values": {"formation_energy_eV_per_atom": -2.205, "energy_above_hull_meV_per_atom": 0, "band_gap_eV": 3.13, "gap_is_direct": false, "least_direct_gap_eV": 3.6, "density_g_per_cm3": 4.72, "volume_Å3_per_atom": 18.34, "magnetic_order_without_4f_moments": "none", "formation_energy_with_spin_orbit_eV_per_atom": -2.198, "band_gap_with_spin_orbit_eV": 3.12, "least_direct_gap_with_spin_orbit_eV": 3.52, "dimensions_of_bonding": 3, "is_polar": false, "nearest_neighbours_Å": {"Sb–O": 1.93, "Tm–O": 2.22, "K–O": 2.84}, "neighbours": {"K1": "6 O at 2.84 Å", "K2": "9 O (3 at 2.90 and 6 at 3.01 Å)", "Tm": "6 O at 2.22 Å [TmO₆ octahedron]", "Sb": "3 O at 1.93 Å [SbO₃ trigonal pyramid]", "O": "1 Sb at 1.93 Å, 1 Tm at 2.22 Å and 4 K (1 at 2.84, 1 at 2.90 and 2 at 3.01 Å)"}, "shortest_distances_of_other_pairs_Å": {"K–Sb": 3.3, "K–Tm": 3.53}, "lowest_mixture_of_other_formulas": [{"formula": "K4Sb2O5", "space_group": "Pnma", "share_of_atoms": 0.458, "formation_energy_eV_per_atom": -1.679, "structure_is_from": "the Materials Project"}, {"formula": "KSbO2", "space_group": "C2/c", "share_of_atoms": 0.333, "formation_energy_eV_per_atom": -1.654, "structure_is_from": "the Materials Project"}, {"formula": "Tm2O3", "space_group": "Ia-3", "share_of_atoms": 0.208, "formation_energy_eV_per_atom": -4.015, "structure_is_from": "the Materials Project"}], "energy_above_that_mixture_meV_per_atom": -48}, "notes_on_the_results": {"notes": ["Through its 6 O, Tm shares corners with 6 Sb. Through its 3 O, Sb shares corners with 3 Tm. That count leaves out K.", "The formation energy is relative to bcc K, hcp Tm (taken without spin, though weak 5d moments would lower that metal by about 25 meV per atom in r²SCAN with 4f frozen), rhombohedral Sb and O₂ molecules.", "The relaxed crystal is itself among the listed phases, one from Alexandria.", "No moments survive from a start with parallel spins.", "The band gap is indirect, from Γ to K. The least direct gap lies at Γ.", "In VASP's r²SCAN, the gap with spin–orbit coupling is 3.12 eV, against 3.13 eV without it."]}, "run_times": {"relaxation_and_ground_state": ["The learned potential PET-OMat, first guess at the structure, which DFT may not use (12 atoms): 10 s on 4 vCPUs (AMD EPYC).", "Our DFT code, r²SCAN single point, 2 runs (12 atoms): 15 s (4×4×4 k-mesh, spin-polarised) and 15 s (243 k-points) on 4 vCPUs (Intel Xeon).", "Our DFT code, r²SCAN relaxation (12 atoms, 4×4×4 k-mesh, 5 steps): 15 s on 4 vCPUs (Intel Xeon).", "Our DFT code, r²SCAN single point with band energies, 2 runs (12 atoms, 4×4×4 k-mesh): 9 s (bands at 7 k-points) and 13 s (bands at 39 k-points) on 4 vCPUs (Intel Xeon)."]}}